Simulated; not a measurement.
{"formula": "Na2S2O6·2H2O", "space_group": "Pnma", "property": "band gap", "method": {"name": "HSE06, without phonons or spin–orbit coupling, but for the values that name the coupling", "program": "dft"}, "notes": ["HSE06's band edges were sought on its k-mesh, at points where the ground state's bands lie at or near their edges, and where its own levels pointed to a narrower gap. So a place that symmetry doesn't fix is usually taken from those bands, and is only rough.", "Coordinates of k are in the reciprocal axes of the conventional cell."], "caution": "The crystal's structure or ground state is in some doubt; see the notes after the results.", "structure": {"cell": {"a": 6.433, "b": 10.688, "c": 10.516}, "sites": [["Na", "8d", 0.0664, 0.0608, 0.1528], ["H", "8d", 0.184, 0.5671, 0.3914], ["H", "8d", 0.2139, 0.1232, 0.7713], ["S", "4c", 0.2499, 0.25, 0.5437], ["S", "4c", 0.4935, 0.25, 0.0907], ["O", "4c", 0.0867, 0.25, 0.2825], ["O", "4c", 0.1421, 0.25, 0.6666], ["O", "8d", 0.1188, 0.635, 0.561], ["O", "8d", 0.1343, 0.6353, 0.0194], ["O", "8d", 0.2516, 0.0443, 0.8113]], "relaxed_in": "r²SCAN", "starting_structure": "a calculated one from the Materials Project"}, "values": {"band_gap_eV": 7.34, "gap_type": "direct", "valence_top_at": "near k = (0.33, 0, 0)", "conduction_bottom_at": "near k = (0.33, 0, 0)", "least_direct_gap_eV": 7.34, "band_gap_with_spin_orbit_eV": 7.34}, "ground_state": {"method": "r²SCAN", "program": "dft", "energy_above_hull_meV_per_atom": 29, "band_gap_eV": 6.29, "magnetic_order": "none"}, "notes_on_the_results": {"notes": ["The valence bands are as high at Γ, to within 0.01 eV.", "Spin–orbit coupling doesn't change the gap in r²SCAN on this structure, and so is taken not to change HSE06's.", "The remaining notes are on the crystal's structure and ground state.", "Learned potentials relaxed some other structures of this formula and put them higher, and DFT didn't calculate them, so one may still be lower."], "on_the_method": {"known_error": "In our tests on 19 crystals other than halides to which it gave over 6 eV, HSE06 missed the measured gap, mostly an edge of absorption, by 0.65 eV on average, and was usually too narrow."}}, "run_times": {"this_property": ["HSE06 single point with band energies (64 atoms, 12 k-points, bands at 7 k-points): 26 s on 32 vCPUs (AMD EPYC).", "r²SCAN+SOC single point with band energies (64 atoms, 16 k-points, with a search for the band edges over many further k-points): 42 s on 16 vCPUs (AMD EPYC).", "Together these used 25 vCPU-minutes.", "Of these, the runs added for a study of the band edges with spin–orbit coupling (methods run: r²SCAN+SOC) used 11 vCPU-minutes.", "A calculation may also rest on runs that weren't added for it."]}}